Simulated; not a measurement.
{"formula": "TlCdVO4", "space_group": "P2_1/m", "property": "effective masses", "method": {"name": "r²SCAN+rVV10 without spin–orbit coupling or phonons, as the bare bands' conductivity masses, averaged over each edge's carriers at 300 K", "program": "The DFT code and BoltzTraP2 26.3.1", "known_error": "In our tests against HSE06 with spin–orbit coupling, r²SCAN's mean masses were 8% off for the electrons of 12 semiconductors and 13% off for the holes of nine, which were mostly too light."}, "notes": ["The layers lie in the ab plane.", "A carrier's mass is the harmonic mean over directions.", "The distance to the next band is the least at one k-point, among the states within 0.1 eV of the edge.", "Spin–orbit coupling on its heavy atoms can change the masses markedly.", "Coordinates of k are in the reciprocal axes of the conventional cell.", "The remaining notes are on the crystal's structure and ground state.", "In our tests on thirteen oxides of pentavalent V, the gap in r²SCAN was from 13% narrower than the measured one to 30% wider, and more often wider."], "structure": {"cell": {"a": 5.814, "b": 5.771, "c": 7.215, "beta": 106.71}, "sites": [["Tl", "2e", 0.2248, 0.25, 0.4269], ["Cd", "2e", 0.3087, 0.25, 0.9397], ["V", "2e", 0.7733, 0.25, 0.8596], ["O", "2e", 0.9416, 0.25, 0.0905], ["O", "2e", 0.9579, 0.25, 0.7107], ["O", "4f", 0.4202, 0.5139, 0.1796]], "relaxed_in": "r²SCAN+rVV10", "starting_structure": "a calculated one from the Alexandria database"}, "values": {"electron_mass_mₑ": 2.2, "electron_masses_by_direction_mₑ": {"at 6° from a": 1.3, "along b": 3.1, "at 6° from the normal to the ab plane": 4.1}, "electron_mass_within_layers_mₑ": 1.8, "electron_density_of_states_mass_mₑ": 3.4, "effective_density_of_conduction_states_at_300_K_per_cm3": 1.6e+20, "conduction_bottom_at": "near k = (0.09, 0, 0.29)", "distance_to_the_next_conduction_band_eV": 0.0, "hole_mass_mₑ": 1.2, "hole_masses_by_direction_mₑ": {"at 11° from c": 0.65, "at 11° from the normal to the bc plane": 2.1, "along b": 2.3}, "hole_mass_within_layers_mₑ": 1.8, "hole_density_of_states_mass_mₑ": 2.3, "effective_density_of_valence_states_at_300_K_per_cm3": 8.7e+19, "valence_top_at": "near k = (0.5, 0.25, −0.5)", "distance_to_the_next_valence_band_eV": 0.15}, "ground_state": {"method": "r²SCAN+rVV10", "program": "dft", "energy_above_hull_meV_per_atom": 80, "magnetic_order": "none"}, "run_times": {"this_property": ["r²SCAN+rVV10 single point with band energies, 5 runs (14 atoms, 40 k-points): from 12 s (bands at 320 k-points) to 22 s (bands at 256 k-points) on 16 vCPUs (Intel Xeon), summing to 73 s.", "r²SCAN+rVV10 single point with band energies (14 atoms, 40 k-points, bands at 2 k-points): 5 s on 4 vCPUs (AMD EPYC).", "BoltzTraP2, band interpolation and Boltzmann transport (14 atoms, 4 bands, 573 irreducible k-points): 6 s on 4 vCPUs (AMD EPYC).", "Together these used 20 vCPU-minutes."]}}